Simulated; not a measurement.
{"formula": "LiZnP", "space_group": "F-43m", "property": "relaxed structure and ground state", "method": {"name": "rVV10", "program": "VASP 6.6.1", "in_general": "The crystal is relaxed with density functional theory in VASP, a plane-wave PAW code, using rVV10, a nonlocal van der Waals functional, with spin. DFT starts from a learned potential's guess (PET-MAD or PET-OMat) where that lies near the starting structure, and from the starting structure too where the guess goes far. A few collinear magnetic orders are tried wherever a moment survives, and the relaxation keeps the starting symmetry unless such an order lowers it. All this is at 0 K, for perfectly ordered crystals, without zero-point energy, spin–orbit coupling or a Hubbard U. VASP gives the energies, forces and stresses, and our own optimiser moves the atoms and the cell, with the stress corrected for the finite cutoff."}, "structure": {"cell": {"a": 5.775}, "sites": [["Li", "4a", 0, 0, 0], ["Zn", "4b", 0.5, 0.5, 0.5], ["P", "4c", 0.25, 0.25, 0.25]], "relaxed_in": "rVV10", "starting_structure": "a measured one from the Crystallography Open Database", "before_relaxation": {"space_group": "F-43m", "cell": {"a": 5.779}, "sites": [["Li", "4a", 0, 0, 0], ["Zn", "4b", 0.5, 0.5, 0.5], ["P", "4c", 0.25, 0.25, 0.25]]}}, "values": {"volume_Å3_per_atom": 16.05, "density_g_per_cm3": 3.56, "formation_energy_eV_per_atom": -0.574, "band_gap_eV": 1.3, "least_direct_gap_eV": 1.3, "magnetic_order": "none"}, "measured": ["Measured at an unlisted temperature: a = 5.779 Å (Monatshefte für Chemie 80, 734, 1949; COD 1538772). The relaxed volume is 0.2% smaller."], "notes_on_the_results": {"notes": ["Relaxed LiZnP: space group F-43m, 3 atoms in the primitive cell, 16.05 Å³ per atom, 3.56 g/cm³", "Neighbours: Li has 4 P at 2.50 Å and 6 Zn at 2.89 Å [LiP₄ tetrahedron]. Zn has 4 P at 2.50 Å and 6 Li at 2.89 Å [ZnP₄ tetrahedron]. P has 4 Zn at 2.50 Å and 4 Li at 2.50 Å [PZn₄Li₄ cube].", "Formation energy: −0.574 eV per atom, from bcc Li (space group Im-3m), hcp Zn (space group P6_3/mmc) and black P (space group Cmce; measured enthalpies start from red P or else from white P, which lies higher).", "Magnetism: no moments survive from a start with parallel spins.", "Band gap (rVV10): 1.30 eV, direct, at Γ."]}, "run_times": {"this_calculation": ["VASP, rVV10 single point, 2 runs (3 atoms): 10 s (5×5×5 k-mesh, spin-polarised, light settings) and 11 s (432 k-points) on 16 vCPUs (AMD EPYC).", "The learned potential PET-OMat, finite-difference Hessian to precondition DFT's relaxation (3 atoms): 9 s on 4 vCPUs (AMD EPYC).", "VASP, rVV10 relaxation (3 atoms, 5×5×5 k-mesh, 3 steps): 37 s on 16 vCPUs (AMD EPYC).", "VASP, rVV10 single point with band energies (3 atoms, 6×6×6 k-mesh, bands at 51 k-points): 22 s on 16 vCPUs (Intel Xeon).", "Together these used 22 vCPU-minutes."]}}